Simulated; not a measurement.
{"film": "amorphous HfO₂", "guest": "Fe", "charge": "+2", "method": "Plane-wave PAW DFT in our DFT code, at Γ, in fixed periodic cells with one added atom of the guest. Many starts were proposed by a learned potential, and r²SCAN found every structure here, with a cutoff of 330 eV, coarse grids and a held total spin. Energies are single points at those structures, with a free spin and the program's search for lower electronic states, in r²SCAN, r²SCAN+rVV10 and PBEsol at 570 eV, and in HSE06 and DD-PBE0 at 510 eV. (The cutoffs are smooth, and the program's warnings quote their upper ends, 10% higher.) Another method may prefer another site, spin or path than r²SCAN's. DD-PBE0 is PBE0 with 1/ε∞ of exact exchange, here 0.23. A full shell with a wide gap was tested for a magnetic state only in r²SCAN. There is no spin–orbit coupling, and no thermal or zero-point term. A cell's highest filled and lowest empty Kohn–Sham levels are given where they lie at the guest, shifted for its images, which can put them outside the gap.", "cells": "The film is modelled by 6 periodic cells, with no surface, which were chosen from 12 for a low energy and a wide gap. First the learned potential PET-MAD-S 1.6 quenched them from the melt at a median rate of about 70 K/ps, with springs to keep hot anions from pairing. r²SCAN, in an earlier build of our DFT code, then aged each by keeping whichever of over 100 local disturbances lowered it, and r²SCAN+rVV10 relaxed it to zero stress. This record uses 4 of them.", "check_against_measurements": "This film and charge haven't been checked. In the method's main check, which it missed, singly charged ions' barriers in SiO₂ and As₂Se₃ were about a quarter too low. Six looser comparisons were from 56% too low to 31% too high, and four disputed or doubtful measurements were missed by factors of 2 to 9.", "known_errors": "Cells' barriers scatter by a median 21% of their mean. A missed chain leaves a barrier too high, and a missed site too low. Searched twice as hard from another seed, 11 barriers under 2.8 eV moved by a mean of 7% (37% at worst). Higher ones are usually too high: 11 moved by a mean of 12% (39% at worst), mostly downwards. The RPA, at r²SCAN's structures, differed from 113 full shells' barriers by a mean of 4%, and VASP's r²SCAN from 14 barriers by 1%. In cells four times as large, 9 barriers at charge +1 moved by a mean of 1.4%, and 3 other saddles weren't found again. Real films have rarer and deeper traps, and other defects, than a few small cells do.", "film_alone": {"atoms_in_a_cell": {"Hf": 36, "O": 72}, "density_g_per_cm3": 9.71, "r²SCAN_permittivity_at_Γ_as_a_median_of_three_cells": {"static": 19.0, "optical": 4.43}, "gap_at_Γ_eV": {"r²SCAN": 4.46, "r²SCAN+rVV10": 4.43, "PBEsol": 3.91, "HSE06": 5.57, "DD-PBE0": 6.14}}, "definitions": "A cell's barrier is the highest top on the lowest chain of hops found that takes the guest from its lowest site to a site at least 10 Å away, and counts from the lowest site. The search, in r²SCAN, pulled the guest from the low sites in many directions, ran elastic bands between some of them, converged the saddles that mattered, and relaxed to both sides of each. The other methods were run only at the first site and r²SCAN's one or two highest tops, so they can miss their own highest. It's that atom's own barrier, with no field and no other defect. The charge is the whole cell's, and the barrier has no correction for its images. The film's strain energy is that of its atoms as they stand, with the guest taken away, over the untouched film. Its lasting change compares the last site with the first, each emptied and relaxed. Two of the film's atoms count as bonded up to 0.33 Å over their covalent radii's sum, unless both are Si, Ge, B or P and they share two or more N, O or C neighbours. A bond is listed as broken or made only if their distance also changes by over 0.5 Å, and a metal's contacts with metals, Si or Ge aren't listed.", "this_charge's_mean_energy_over_the_stablest_at_mid-gap_eV": {"r²SCAN": 0.0, "HSE06": 0.0}, "mean_barrier_eV": {"r²SCAN": 2.71, "r²SCAN+rVV10": 2.71, "PBEsol": 2.36, "HSE06": 2.82, "DD-PBE0": 2.82}, "methods_spread_percent_of_r²SCAN's": 17, "methods_agree_on_the_cells'_order": true, "rates": {"about": "log₁₀ of the rate a second of such a move, from each method's mean barrier, with an assumed prefactor of 10¹³ a second, no field, and the film and the charge unchanged. An error of 0.2 eV is 1.5 powers of ten at 400 °C.", "100 °C": {"r²SCAN": -23.6, "r²SCAN+rVV10": -23.6, "PBEsol": -18.9, "HSE06": -25.1, "DD-PBE0": -25.1, "r²SCAN's_slowest_and_fastest_cells": [-28.9, -20.1]}, "400 °C": {"r²SCAN": -7.3, "r²SCAN+rVV10": -7.3, "PBEsol": -4.7, "HSE06": -8.1, "DD-PBE0": -8.1, "r²SCAN's_slowest_and_fastest_cells": [-10.2, -5.3]}}, "by_cell": {"cell 1": {"search": "6 paths that a learned potential proposed, 246 pulls and 13 bands met 81 sites and 26 converged saddles, in 8,378 force calls, of which the last 4,836 gained little or nothing.", "barrier_eV": {"r²SCAN": 3.1, "r²SCAN+rVV10": 3.12, "PBEsol": 2.68, "HSE06": 3.33, "DD-PBE0": 3.32}, "r²SCAN": {"lowest_site": {"film's_bonds_changed": "none", "neighbours_Å": "O 1.86, O 1.90, O 1.98, O 2.05", "guest's_Bader_charge_e": 1.35, "cell's_moment_μB": 4.0, "guest's_Hirshfeld_moment_μB": 3.44, "highest_filled_level": {"over_the_film's_valence_edge_eV": 1.46, "share_on_the_guest": 0.81}, "lowest_empty_level": {"over_the_film's_valence_edge_eV": 3.04, "share_on_the_guest": 0.73}, "film's_strain_energy_eV": 1.77}, "highest_top": {"distance_from_the_lowest_site_Å": 6.7, "film's_bonds_changed_since_then": {"broken": {"Hf–O": 1}}, "neighbours_Å": "O 1.78, O 1.83, O 1.97, O 1.99, Hf 2.56", "guest's_Bader_charge_e": 1.3, "cell's_moment_μB": 4.0, "guest's_Hirshfeld_moment_μB": 3.36, "highest_filled_level": {"over_the_film's_valence_edge_eV": 0.8, "share_on_the_guest": 0.62}, "lowest_empty_level": {"over_the_film's_valence_edge_eV": 2.38, "share_on_the_guest": 0.64}, "film's_strain_energy_eV": 4.07}, "hops": [{"top_eV": 1.37, "neighbours_at_the_top_Å": "O 1.94, O 2.05, O 2.12, O 2.18, O 2.46, Hf 2.66", "next_site_eV": 1.0, "neighbours_there_Å": "O 1.94, O 1.95, O 2.03, O 2.20, O 2.36, O 2.49", "guest_moves_Å": 2.8, "film's_largest_move_Å": 0.2, "lesser_sites_passed": 1}, {"top_eV": 2.45, "neighbours_at_the_top_Å": "O 1.96, O 1.99, O 2.09, O 2.15, O 2.15, O 2.23", "next_site_eV": 0.47, "neighbours_there_Å": "O 1.89, O 2.02, O 2.18, O 2.23, O 2.31, O 2.38", "guest_moves_Å": 3.8, "film's_largest_move_Å": 2.0, "lesser_sites_passed": 3}, {"top_eV": 1.43, "neighbours_at_the_top_Å": "O 1.90, O 2.07, O 2.13, O 2.16, O 2.19, O 2.27", "next_site_eV": 0.65, "guest_moves_Å": 0.6, "film's_largest_move_Å": 1.9}, {"top_eV": 3.1, "neighbours_at_the_top_Å": "O 1.78, O 1.83, O 1.97, O 1.99, Hf 2.56", "next_site_eV": 1.58, "neighbours_there_Å": "O 1.90, O 1.96, O 2.21, O 2.27, O 2.30, Hf 2.63", "guest_moves_Å": 5.6, "film's_largest_move_Å": 0.6, "lesser_sites_passed": 2}, {"top_eV": 2.27, "neighbours_at_the_top_Å": "O 1.80, O 1.82, O 2.19, O 2.35, Hf 2.59", "next_site_eV": 0.23, "neighbours_there_Å": "O 1.92, O 1.93, O 2.15, O 2.17, O 2.19, O 2.24", "guest_moves_Å": 4.1, "film's_largest_move_Å": 0.5, "lesser_sites_passed": 1}, {"top_eV": 2.08, "next_site_eV": 1.77, "guest_moves_Å": 2.6, "film's_largest_move_Å": 0.5}], "film's_bonds_changed_at_the_end": "none", "lasting_change_in_the_film_eV": 0.0}}, "cell 2": {"search": "229 pulls and 16 bands met 75 sites and 12 converged saddles, in 6,344 force calls, of which the last 4,004 gained little or nothing.", "barrier_eV": {"r²SCAN": 2.54, "r²SCAN+rVV10": 2.54, "PBEsol": 2.37, "HSE06": 2.64, "DD-PBE0": 2.63}, "r²SCAN": {"lowest_site": {"film's_bonds_changed": {"broken": {"Hf–O": 11}, "made": {"Hf–O": 14}}, "neighbours_Å": "O 1.94, O 1.96, O 1.98, O 2.16, O 2.48, O 2.49", "guest's_Bader_charge_e": 1.42, "cell's_moment_μB": 4.0, "guest's_Hirshfeld_moment_μB": 3.56, "highest_filled_level": {"over_the_film's_valence_edge_eV": 1.74, "share_on_the_guest": 0.74}, "lowest_empty_level": {"over_the_film's_valence_edge_eV": 3.01, "share_on_the_guest": 0.77}, "film's_strain_energy_eV": 1.44}, "highest_top": {"distance_from_the_lowest_site_Å": 4.2, "film's_bonds_changed_since_then": {"broken": {"Hf–O": 5}, "made": {"Hf–O": 4}}, "neighbours_Å": "O 1.89, O 1.92, O 2.23, O 2.25, Hf 2.63", "guest's_Bader_charge_e": 1.34, "cell's_moment_μB": 4.0, "guest's_Hirshfeld_moment_μB": 3.51, "highest_filled_level": {"over_the_film's_valence_edge_eV": 0.39, "share_on_the_guest": 0.7}, "lowest_empty_level": {"over_the_film's_valence_edge_eV": 2.2, "share_on_the_guest": 0.81}, "film's_strain_energy_eV": 2.31, "atoms_within_3.6_Å_of_the_guest_xyz": "O 0.86 -0.03 -1.68; O -1.22 0.09 1.48; O -0.88 1.92 -0.72; O 0.74 -1.94 0.87; O 0.68 1.39 2.11; Hf -1.41 -2.06 0.81; O -0.75 -2.27 -1.12; Hf 1.20 2.09 -1.34; O -2.79 -0.53 -0.26; Hf -0.99 2.39 1.30; Hf 1.28 -2.11 -1.69; O 2.77 1.42 -0.01; O 3.01 -1.35 -0.56; O 0.79 3.35 0.52; Hf -0.35 0.25 3.55"}, "hops": [{"top_is": "a site with next to no barrier beside it", "neighbours_at_the_top_Å": "O 1.85, O 1.96, O 1.99, O 2.19, Hf 2.73", "neighbours_there_Å": "O 1.98, O 1.99, O 2.00, O 2.10, O 2.33", "guest_moves_Å": 2.4, "film's_largest_move_Å": 0.5, "lesser_sites_passed": 2}, {"neighbours_at_the_top_Å": "O 1.89, O 1.92, O 2.23, O 2.25, Hf 2.63", "neighbours_there_Å": "O 1.94, O 1.94, O 2.02, O 2.37, Hf 2.76", "guest_moves_Å": 3.6, "film's_largest_move_Å": 0.7, "lesser_sites_passed": 2}, {"neighbours_there_Å": "O 1.94, O 1.97, O 2.02, O 2.10, O 2.40, O 2.56", "guest_moves_Å": 3.8, "film's_largest_move_Å": 0.5, "lesser_sites_passed": 2}, {"neighbours_at_the_top_Å": "O 1.90, O 1.99, O 2.05, O 2.19, O 2.30, O 2.52, Hf 2.75", "neighbours_there_Å": "O 1.92, O 1.99, O 1.99, O 2.16, O 2.18, Hf 2.71", "guest_moves_Å": 1.6, "film's_largest_move_Å": 0.2}], "film's_bonds_changed_at_the_end": {"broken": {"Hf–O": 3}, "made": {"Hf–O": 2}}, "lasting_change_in_the_film_eV": -0.05}}, "cell 3": {"search": "7 paths that a learned potential proposed, 224 pulls and 14 bands met 85 sites and 24 converged saddles, in 7,617 force calls, of which the last 3,900 gained little or nothing.", "barrier_eV": {"r²SCAN": 2.73, "r²SCAN+rVV10": 2.74, "PBEsol": 2.34, "HSE06": 2.76, "DD-PBE0": 2.77}, "r²SCAN": {"lowest_site": {"film's_bonds_changed": "none", "neighbours_Å": "O 1.90, O 1.93, O 1.97", "guest's_Bader_charge_e": 1.36, "cell's_moment_μB": 4.0, "guest's_Hirshfeld_moment_μB": 3.58, "highest_filled_level": {"over_the_film's_valence_edge_eV": 0.85, "share_on_the_guest": 0.84}, "lowest_empty_level": {"over_the_film's_valence_edge_eV": 2.99, "share_on_the_guest": 0.78}, "film's_strain_energy_eV": 2.12}, "highest_top": {"distance_from_the_lowest_site_Å": 6.2, "film's_bonds_changed_since_then": {"broken": {"Hf–O": 4}, "made": {"Hf–O": 2}}, "guest's_Bader_charge_e": 1.32, "cell's_moment_μB": 4.0, "guest's_Hirshfeld_moment_μB": 3.36, "highest_filled_level": {"over_the_film's_valence_edge_eV": 1.67, "share_on_the_guest": 0.84}, "lowest_empty_level": {"over_the_film's_valence_edge_eV": 2.93, "share_on_the_guest": 0.56}, "film's_strain_energy_eV": 4.05, "atoms_within_3.6_Å_of_the_guest_xyz": "O -1.65 -0.24 -0.64; O 1.43 1.11 0.28; O 0.86 -1.42 1.05; O -1.25 -0.60 2.11; O 0.75 0.51 -2.52; Hf -0.46 2.08 -1.75; O -0.41 -2.65 -0.78; Hf -1.93 -2.02 0.58; O 2.40 -1.32 -0.84; Hf 2.68 -0.36 1.08; O -2.31 2.19 -1.02; O 0.25 3.39 -0.25; Hf 1.38 -3.18 0.10; Hf 0.29 -1.78 2.99; Hf 1.54 2.91 1.28; Hf -3.46 0.60 -0.50"}, "hops": [{"top_eV": 2.29, "neighbours_at_the_top_Å": "O 1.86, O 1.95, O 2.08, O 2.23, O 2.25, O 2.51", "next_site_eV": 0.19, "neighbours_there_Å": "O 1.91, O 2.05, O 2.05, O 2.12, O 2.43", "guest_moves_Å": 5.2, "film's_largest_move_Å": 0.5, "lesser_sites_passed": 5}, {"top_eV": 2.01, "neighbours_at_the_top_Å": "O 1.93, O 2.08, O 2.10, O 2.10, O 2.24", "next_site_eV": 1.12, "neighbours_there_Å": "O 1.95, O 2.09, O 2.10, O 2.12, O 2.20", "guest_moves_Å": 0.1, "film's_largest_move_Å": 1.8, "lesser_sites_passed": 1}, {"top_eV": 2.57, "neighbours_at_the_top_Å": "O 1.91, O 2.06, O 2.10, O 2.21, O 2.35", "next_site_eV": 1.2, "neighbours_there_Å": "O 1.91, O 1.95, O 1.98, O 2.17", "guest_moves_Å": 4.6, "film's_largest_move_Å": 1.8, "lesser_sites_passed": 8}, {"top_eV": 1.8, "neighbours_at_the_top_Å": "O 1.93, O 2.11, O 2.18, O 2.18, O 2.58", "next_site_eV": 0.95, "guest_moves_Å": 2.0, "film's_largest_move_Å": 0.5, "lesser_sites_passed": 1}, {"top_eV": 2.73, "next_site_eV": 0.84, "guest_moves_Å": 3.3, "film's_largest_move_Å": 0.3}, {"top_eV": 1.43, "neighbours_at_the_top_Å": "O 1.97, O 2.02, O 2.06, O 2.17, O 2.46", "next_site_eV": 0.92, "neighbours_there_Å": "O 1.98, O 2.00, O 2.00, O 2.10, O 2.14", "guest_moves_Å": 4.6, "film's_largest_move_Å": 0.3, "lesser_sites_passed": 2}], "film's_bonds_changed_at_the_end": "none", "lasting_change_in_the_film_eV": 0.0}}, "cell 4": {"search": "7 paths that a learned potential proposed, 499 pulls and 11 bands met 172 sites and 48 converged saddles, in 17,342 force calls, of which the last 3,782 gained little or nothing. It had gone on from a lower site that was found after it first ended.", "barrier_eV": {"r²SCAN": 2.45, "r²SCAN+rVV10": 2.46, "PBEsol": 2.03, "HSE06": 2.56, "DD-PBE0": 2.56}, "r²SCAN": {"lowest_site": {"film's_bonds_changed": {"broken": {"Hf–O": 17}, "made": {"Hf–O": 23}}, "neighbours_Å": "O 1.90, O 1.96, O 2.08, O 2.19, O 2.27", "guest's_Bader_charge_e": 1.41, "cell's_moment_μB": 4.0, "guest's_Hirshfeld_moment_μB": 3.56, "highest_filled_level": {"over_the_film's_valence_edge_eV": 1.89, "share_on_the_guest": 0.82}, "lowest_empty_level": {"over_the_film's_valence_edge_eV": 3.48, "share_on_the_guest": 0.77}, "film's_strain_energy_eV": 1.61}, "highest_top": {"distance_from_the_lowest_site_Å": 2.9, "film's_bonds_changed_since_then": {"broken": {"Hf–O": 1}}, "neighbours_Å": "O 1.85, O 1.87, O 1.95, O 2.17, Hf 2.71", "guest's_Bader_charge_e": 1.29, "cell's_moment_μB": 4.0, "guest's_Hirshfeld_moment_μB": 3.37, "highest_filled_level": {"over_the_film's_valence_edge_eV": 1.5, "share_on_the_guest": 0.81}, "lowest_empty_level": {"over_the_film's_valence_edge_eV": 2.88, "share_on_the_guest": 0.6}, "film's_strain_energy_eV": 2.61}, "hops": [{"top_eV": 2.45, "neighbours_at_the_top_Å": "O 1.85, O 1.87, O 1.95, O 2.17, Hf 2.71", "next_site_eV": 1.71, "neighbours_there_Å": "O 2.02, O 2.10, O 2.12, O 2.15, O 2.27, O 2.38", "guest_moves_Å": 4.1, "film's_largest_move_Å": 0.6, "lesser_sites_passed": 1}, {"top_eV": 2.09, "neighbours_at_the_top_Å": "O 1.95, O 2.06, O 2.08, O 2.17", "next_site_eV": 1.7, "neighbours_there_Å": "O 1.97, O 2.05, O 2.11, O 2.35, O 2.38, Hf 2.75", "guest_moves_Å": 1.6, "film's_largest_move_Å": 0.3}, {"top_eV": 1.89, "neighbours_at_the_top_Å": "O 1.87, O 1.92, O 2.12, O 2.21", "next_site_eV": 1.72, "neighbours_there_Å": "O 1.85, O 1.93, O 2.11, O 2.23", "guest_moves_Å": 0.6, "film's_largest_move_Å": 0.6, "lesser_sites_passed": 1}, {"top_eV": 1.91, "neighbours_at_the_top_Å": "O 1.86, O 2.07, O 2.10, O 2.41", "next_site_eV": 0.91, "guest_moves_Å": 3.1, "film's_largest_move_Å": 0.6, "lesser_sites_passed": 2}, {"top_eV": 1.62, "top_is": "the highest point of a pull or a band, as no saddle converged", "neighbours_at_the_top_Å": "O 1.83, O 1.90, O 2.04", "next_site_eV": 1.54, "neighbours_there_Å": "O 2.02, O 2.06, O 2.10, O 2.20, O 2.23", "guest_moves_Å": 2.4, "film's_largest_move_Å": 0.4, "lesser_sites_passed": 1}], "film's_bonds_changed_at_the_end": {"made": {"Hf–O": 1}}, "lasting_change_in_the_film_eV": 0.0}}}, "run_times": ["further relaxations at one charge, in r²SCAN at the searches' cutoff, in our DFT code, 4 runs (109 atoms): 142 to 187 s each on one H100.", "a stretch of the search for hops, in r²SCAN at the searches' cutoff, in our DFT code, 8 runs (109 atoms): 1,072 to 3,176 s each on one H100.", "searches for saddles and their ends with a learned potential, and not DFT, 6 runs (109 atoms): 185 to 436 s each on one shared H100.", "saddles from proposed paths, in r²SCAN at the searches' cutoff, in our DFT code, 3 runs (109 atoms): 213 to 274 s each on one H100.", "bands that could complete a lower chain, in r²SCAN at the searches' cutoff, in our DFT code, 3 runs (109 atoms): 75 to 131 s each on one H100.", "single points in r²SCAN, with the search for lower states, in our DFT code, 15 runs (108 to 109 atoms): 193 to 2,701 s each on 8 vCPUs (AMD EPYC 9755, Intel Xeon 6975P-C, Intel Xeon Platinum 8488C).", "single points in r²SCAN, then r²SCAN+rVV10, then PBEsol, with the search for lower states, in our DFT code, 9 runs (109 atoms): 518 to 937 s each on 8 vCPUs (AMD EPYC 9755).", "single points in HSE06, then DD-PBE0, with the search for lower states, in our DFT code, 9 runs (109 atoms): 45 to 79 s each on one H100.", "relaxations of the film with the guest taken out, in r²SCAN at the searches' cutoff, in our DFT code, 5 runs (108 atoms): 241 to 391 s each on 4 vCPUs (AMD EPYC 9755)."]}